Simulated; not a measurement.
{"formula": "MgAl5", "space_group": "P-6m2", "property": "electric field gradients and quadrupole couplings", "method": {"name": "r²SCAN", "program": "dft", "known_error": "In our tests on 74 crystals, 83 quadrupole couplings of various elements lay typically 10% from the measured ones, and within 25% four times in five, though small ones can be far off."}, "notes": ["The gradients are for atoms at rest. Vzz is the tensor's principal value of largest size. A coupling is the size of eQVzz/h, for the isotope's tabulated quadrupole moment Q (Stone, IAEA, INDC(NDS)-0833, 2021). A site's number counts its element's sites in the structure's order."], "caution": "Some of these results are doubtful; see the notes after them.", "structure": {"cell": {"a": 2.886, "c": 14.039}, "sites": [["Mg", "1a", 0, 0, 0], ["Al", "1d", "1/3", "2/3", 0.5], ["Al", "2g", 0, 0, 0.338], ["Al", "2h", "1/3", "2/3", 0.1759]], "relaxed_in": "r²SCAN", "starting_structure": "a calculated one from the Alexandria database"}, "values": {"sites": {"Mg": {"Vzz_1e21_V_per_m2": 0.26, "asymmetry": 0.0, "isotope": "25Mg", "quadrupole_coupling_size_MHz": 1.25, "highest_NQR_line_MHz": 0.375}, "Al1": {"Vzz_1e21_V_per_m2": -0.41, "asymmetry": 0.0, "Vzz_axis": "along c", "isotope": "27Al", "quadrupole_coupling_size_MHz": 1.45, "highest_NQR_line_MHz": 0.435}, "Al2": {"Vzz_1e21_V_per_m2": -0.37, "asymmetry": 0.0, "Vzz_axis": "along c", "isotope": "27Al", "quadrupole_coupling_size_MHz": 1.31, "highest_NQR_line_MHz": 0.393}, "Al3": {"Vzz_1e21_V_per_m2": -0.37, "asymmetry": 0.0, "Vzz_axis": "along c", "isotope": "27Al", "quadrupole_coupling_size_MHz": 1.31, "highest_NQR_line_MHz": 0.392}}}, "ground_state": {"method": "r²SCAN", "program": "dft", "energy_above_hull_meV_per_atom": 66, "magnetic_order": "none"}, "notes_on_the_results": {"notes": ["At Al1, a coarser mesh of k-points changes the gradient by 6%.", "By Löwdin's projections, Al1's p orbital along the axis of Vzz holds 0.68 electrons, and the two across it 0.67 each on average; Al2's p orbital along the axis of Vzz holds 0.67 electrons, and the two across it 0.67 each on average; Al3's p orbital along the axis of Vzz holds 0.91 electrons, and the two across it 0.72 each on average. These counts move charge from anions to cations, so they compare only between sites with like neighbours, and to about 0.03 electron. In our tests an imbalance of under 0.2 electron followed the gradient poorly.", "At Mg, a coarser mesh of k-points may change the gradient by up to a quarter, or by 0.04 × 10²¹ V/m² where it is small.", "The remaining notes are on the crystal's structure and ground state.", "Another structure of this formula, one built by analogy in space group Amm2, lies 8 meV per atom below the crystal."]}, "run_times": {"this_property": ["r²SCAN single point with electric field gradients, 2 runs (6 atoms): 13 s (2,420 k-points) and 21 s (4,704 k-points) on 4 vCPUs (Intel Xeon).", "r²SCAN single point (6 atoms, 1,156 k-points): 9 s on 4 vCPUs (Intel Xeon).", "Together these used 2.9 vCPU-minutes."]}}